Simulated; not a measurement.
{"formula": "Sr6CdSn(BO3)6", "space_group": "R-3", "property": "lattice thermal conductivity", "of": {"temperature_K": 300}, "method": {"name": "the phonons' Boltzmann equation with three-phonon, four-phonon and isotope scattering, and wave-like tunnelling between branches, on forces from r²SCAN", "program": "The DFT code, phono3py 4.13 and FourPhonon 1.3, with our own scripts for the force constants", "known_error": "In our test of r²SCAN near 300 K on 44 crystals that are bonded in three dimensions, it lay typically 13% above single crystals' measured values and 50% above polycrystals', and one in ten was off by a factor of 2."}, "notes": ["The crystal is taken as perfectly ordered, and any mixing of its elements on one kind of site, as in a solid solution, would usually lower the conductivity, and greatly if their masses differ widely.", "The conductivity is a mean over directions, for the perfect lattice as it is at 0 K, whether or not that survives to this temperature.", "The force constants were fitted to the forces in 48 randomly displaced supercells, with Born charges found by perturbation theory with r²SCAN.", "The strongest bonds set the cubic forces' share, which says little of a loosely held atom.", "The carriers' medians are weighted by the heat that each mode carries, and that of the free path needn't be the product of the other two. These medians follow whichever modes still carry the heat, so more scattering can raise them.", "Branches are counted from the lowest at each wavevector.", "The phonons' mesh has 135 wavevectors, and a listed mode's share of the heat is that of all its equivalent wavevectors together. The modes nearest Γ also stand for the longer waves that the mesh misses, so their shares, and those of the lowest frequencies, depend on the mesh.", "Tunnelling between branches is in the conductivity, and is left out of the shares of the heat and of the medians.", "An element's sites are numbered in the order in which the structure lists them.", "Wavevectors q are in the reciprocal axes of the conventional cell.", "The values leave out spin–orbit coupling.", "The remaining notes are on the crystal's structure and ground state.", "The gap in r²SCAN is typically 20 to 30% too narrow, by our tests."], "structure": {"cell": {"a": 12.254, "c": 9.199}, "sites": [["Sr", "18f", 0.0324, 0.4661, 0.3078], ["Cd", "3a", 0, 0, 0], ["Sn", "3b", 0, 0, 0.5], ["B", "18f", 0.0573, 0.1916, 0.2392], ["O", "18f", 0.0105, 0.264, 0.1868], ["O", "18f", 0.0285, 0.8677, 0.1591], ["O", "18f", 0.0371, 0.1591, 0.3874]], "relaxed_in": "r²SCAN", "starting_structure": "a calculated one from the Materials Cloud three-dimensional crystals database, as copied in the data set Massive Atomic Diversity"}, "values": {"conductivity_W_per_m_K": 1.9, "conductivity_by_axis_W_per_m_K": {"a": 1.7, "b": 1.7, "c": 2.1}, "isotopically_pure_conductivity_W_per_m_K": 1.9, "conductivity_in_100_nm_grains_W_per_m_K": 1.5, "conductivity_by_axis_within_one_100_nm_grain_W_per_m_K": {"a": 1.4, "b": 1.4, "c": 1.7}, "frequency_below_which_heat_is_carried_in_100_nm_grains_cm-1": {"50%": 52, "90%": 136}, "percent_of_heat_by_the_lowest_three_branches_in_100_nm_grains": 79, "lattice_thermal_diffusivity_mm2_per_s": 0.82, "isochoric_heat_capacity_MJ_per_m3_K": 2.27, "heat_carriers": {"median_free_path_nm": 24, "median_speed_km_per_s": 2.9, "median_lifetime_ps": 6.3, "percent_of_heat_capacity_that_carries_half_the_heat": 0.47}, "frequency_below_which_heat_is_carried_cm-1": {"50%": 48, "90%": 122}, "percent_of_heat_by_frequency_cm-1": {"0 to 40": 40, "40 to 60": 31, "60 to 80": 13, "80 to 100": 3, "100 to 120": 3, "120 to 140": 3, "140 to 160": 1, "160 to 180": 1, "180 to 200": 1, "over 200": 5}, "percent_of_heat_by_branch": {"1": 29, "2": 32, "3": 22, "4": 1, "5": 1, "6": 0, "7 to 96": 15}, "modes_that_carry_the_most_heat": [{"branch": 3, "at": "q = (1/3, 0, 0)", "equivalent_wavevectors": 6, "frequency_cm-1": 52, "speed_km_per_s": 4.7, "lifetime_ps": 6.6, "percent_of_heat": 9.2}, {"branch": 2, "at": "q = (1/3, 0, 0)", "equivalent_wavevectors": 6, "frequency_cm-1": 36, "speed_km_per_s": 3.3, "lifetime_ps": 12, "percent_of_heat": 8.0}, {"branch": 2, "at": "q = (0, 1/3, 1/5)", "equivalent_wavevectors": 6, "frequency_cm-1": 38, "speed_km_per_s": 3.1, "lifetime_ps": 14, "percent_of_heat": 6.7}, {"branch": 1, "at": "q = (0, 1/3, 1/5)", "equivalent_wavevectors": 6, "frequency_cm-1": 36, "speed_km_per_s": 2.9, "lifetime_ps": 15, "percent_of_heat": 6.2}, {"branch": 1, "at": "q = (1/3, 0, 0)", "equivalent_wavevectors": 6, "frequency_cm-1": 27, "speed_km_per_s": 2.5, "lifetime_ps": 14, "percent_of_heat": 5.8}, {"branch": 3, "at": "q = (0, 0, 1/5)", "equivalent_wavevectors": 2, "frequency_cm-1": 46, "speed_km_per_s": 6.0, "lifetime_ps": 11, "percent_of_heat": 5.5}, {"branch": 2, "at": "q = (1/3, 0, 1/5)", "equivalent_wavevectors": 6, "frequency_cm-1": 38, "speed_km_per_s": 2.9, "lifetime_ps": 9.7, "percent_of_heat": 4.2}, {"branch": 1, "at": "q = (1/3, 0, 1/5)", "equivalent_wavevectors": 6, "frequency_cm-1": 36, "speed_km_per_s": 3.0, "lifetime_ps": 7.7, "percent_of_heat": 3.5}], "heat_capacity_weighted_anharmonic_linewidth_percent_of_frequency": 3.3, "cubic_forces_at_classical_thermal_displacements_percent_of_harmonic": 14, "four_phonon_percent_of_heat_carrying_phonons_scattering": 9, "tunnelling_percent_of_conductivity": 22}, "ground_state": {"method": "r²SCAN", "program": "dft", "energy_above_hull_meV_per_atom": 0, "magnetic_order": "none"}, "notes_on_the_results": {"notes": ["The conductivity would be 8% higher without four-phonon scattering, and unchanged in the relaxation-time approximation.", "Our own correction for the longest sound waves, which phono3py's mesh samples poorly, gives 18% of the conductivity.", "The grains' walls are taken to scatter every phonon. The conductivity in grains includes 0.41 W/(m K) of tunnelling, which was calculated again with the walls' scattering added to the modes' widths. The values by axis within one grain include tunnelling.", "Tunnelling isn't calculated again for the mean values without four-phonon scattering and with one isotope of each element, but is held at 0.41 W/(m K).", "By the fitted force constants, the lowest optical mode at Γ is 84 cm⁻¹, moving the atoms mostly perpendicular to c, with 72% of its kinetic energy on Sr and 15% on Cd; and the lowest mode of the waves that double the cell, at q = (1/2, 0, 1/2), is 60 cm⁻¹, with 59% of its kinetic energy on Sr, 21% on O (11% on O3) and 16% on Sn. A mode can be low because its atoms are heavy, so these shares needn't show which atom is held most loosely.", "A separate calculation of its harmonic spectrum, by frozen waves, found no imaginary mode at its own wavevectors."]}, "run_times": {"this_property": ["Drawing of randomly displaced supercells: 2 s on 4 vCPUs (AMD EPYC).", "r²SCAN single point, 50 runs: from 11 s (128 atoms, 2 k-points) to 51 s (160 atoms, 2×2×2 k-mesh) on 16 vCPUs, summing to 16 min.", "r²SCAN single point, 2 runs (96 atoms, 2 k-points): 23 s each on 4 vCPUs (AMD EPYC).", "r²SCAN DFPT permittivity and Born charges with their ground state (32 atoms, 3×3×3 k-mesh, further k-points of its own for the field's response): 18 s on 16 vCPUs (Intel Xeon).", "phono3py and FourPhonon, phonon Boltzmann transport with three-phonon scattering and randomly sampled four-phonon processes, after a fit of force constants to given forces (32 atoms, 135 three-phonon q-points): 9.6 min on 16 vCPUs (AMD EPYC).", "Together these used 7.0 vCPU-hours."]}}